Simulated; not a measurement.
{"fragment": "SiH3N(CH3)2", "formula": "SiC2H9N", "covered_by": "Br*, 10 in the cell, or 7.4 a nm²", "face": "Mo₃Si(110)", "about": "Part of a network of reactions for the thermal atomic layer deposition of Mo3Si on itself. The slab was cut from the crystal at rev-vdW-DF2's lattice (a = 4.891 Å), and is 6.7 Å thick, with its lowest 44% of atoms held and Si outermost. In rev-vdW-DF2 it had the lowest surface energy of 15 endings of 5 low-index faces that aren't polar, each in its smallest cell, at chemical potentials midway between those of the film's equilibria with its two neighbouring solids. In rev-vdW-DF2's tests of this slab with Cl, CO and an adatom, a finer k-mesh than the energies' moved an energy of adsorption by up to 0.008 eV (0.5%), a wider cell (where the site was the same) by 0.005 eV (0.3%), and more held layers by 0.05 eV (3.1%), where the percentages are of those energies' mean size.", "method": "Plane-wave PAW DFT in our DFT code. rev-vdW-DF2 made the structures and vibrations, from starts that learned potentials proposed, and r²SCAN+rVV10, optB88-vdW and RPBE are single points on those structures. optB88-vdW is close kin to rev-vdW-DF2, so their agreement shows little. RPBE has no dispersion, so it binds large fragments too weakly, to the slab and to each other. A star marks what is adsorbed. Energies are electronic, with no zero-point energy unless they say so. PET-MAD ran with D3 dispersion. The slab is Mo48Si24, with its lowest 32 atoms held, in a cell of 1.35 nm² by 27.5 Å, with a dipole correction. Its k-mesh is 2×2 shifted for structures and 3×3 shifted for energies, which are extrapolated from a Gaussian smearing of 0.2 eV. Each energy had a search for lower electronic states. rev-vdW-DF2's also tested for a magnet, and the other methods have spin only where it found one. In a bond or a structure the slab's atoms are marked (s) and the layer's (l), and z is from the slab's highest atom under the layer alone. Atoms count as bonded within 1.22 times the sum of their covalent radii plus 0.1 Å, and hollows of different stacking aren't told apart. Wavenumbers are with the slab held still, so by the reduced mass the stretch of a bond to one of its atoms is too low, by up to about half where that atom is much the lighter. The layer is held still too, so the stretch of a heavy atom's bond to one of its light atoms can be several times too low. The layer's copies are spectators, and whatever the equation names is added to them. Every structure has that same count, which stay whole on the slab but are arranged anew, and its energy is taken against the layer alone, as its own search arranged it, which needn't be the lowest way. What is added can squeeze the spectators into the rest of a small cell, which can cost more than on a wide face at this coverage. Only a metal atom that is added, bare or in a complex, may bond to spectators, and not if one of its ligands is their like. Any other bond to one counts as another species, and so as another step. Whether such a layer would form, or last at a process's temperature, isn't tested here.", "the_layer_alone_in_rev-vdW-DF2": {"copies_by_their_bonds": {"Br to 1 Mo and 1 Si": 6, "Br to 1 Mo": 2, "Br to 1 Si": 2}}, "known_errors": ["Against 9 binding energies of H, O and small molecules on Ru, Rh and Ir, derived from measurements, the mean absolute error was 0.33 eV (29% of the mean size) in rev-vdW-DF2, 0.49 (43%) in r²SCAN+rVV10, 0.33 (29%) in optB88-vdW and 0.29 (25%) in RPBE. In rev-vdW-DF2, all of them were too strong. RPBE's error is mostly that of NH₃ and two alkanes, which it binds too weakly or not at all. In rev-vdW-DF2, 7 differences between them of over 0.2 eV (0.61 on average) were 25% off, and 100% had the right sign. So rev-vdW-DF2 missed our pass mark (0.2 eV and 25%, with differences under 50% off and 85% right in sign). Trends between faces are barely tested. No measured case had a halogen, a precursor or a large ligand, or was on Mo or a compound.", "That check is of clean faces. Among spectators only two values were checked, water's binding among O on Ru and CO's barrier to burning among O on Rh (with 0.44 of a layer, against the measured 0.5), and the mean absolute error was 0.18 eV (20% of the mean size) in rev-vdW-DF2, 0.33 (37%) in r²SCAN+rVV10, 0.18 (21%) in optB88-vdW and 0.27 (30%) in RPBE. These are too few for a pass.", "A lower arrangement may exist. A fragment that is no step's reactant has seldom had such a start.", "Of 161 random states and tops on covered faces, a search twice as long from another seed found one lower by over 0.1 eV for 29 (18%), by 1.12 eV at most, and only a higher one for 25. It found one for 1 of the 2 that had none.", "In 14 random cases with no spin in the narrower cells, VASP's r²SCAN+rVV10 gave the saddles' heights over their two ends within 0.008 eV of this program's on average (1.0% of their mean size), and 0.04 eV at worst."], "search": "The learned potential PET-MAD relaxed 56 starts, and then 48 changes to the lowest. The starts brought the free molecule down onto the layer or into a hole in it, or took its poses from the clean face, so a lower form may lie behind a barrier. Some were set aside, as it broke up (1 start); it bonded to a spectator (1 start). Another learned potential relaxed the lowest again. DFT relaxed 5 of the proposed structures.", "reaction": "SiH3N(CH3)2(g) → SiH3N(CH3)2*", "its_energy_eV": {"covered": {"rev-vdW-DF2": -0.43, "r²SCAN+rVV10": -0.45, "optB88-vdW": -0.56, "RPBE": 0.17, "range": "0.73 eV, 181% of their mean size (0.13 eV without RPBE)", "signs": "differ, but only by RPBE's"}, "clean": {"rev-vdW-DF2": -2.26, "r²SCAN+rVV10": -2.46, "optB88-vdW": -2.1, "RPBE": -1.1}}, "rise_from_the_clean_face_eV": {"rev-vdW-DF2": 1.84, "r²SCAN+rVV10": 2.01, "optB88-vdW": 1.54, "RPBE": 1.27, "range": "0.74 eV, 44% of their mean size (0.47 eV without RPBE)", "signs": "agree"}, "entrance": {"about": "A rough estimate of what it costs to get through the layer. PET-MAD pressed the molecule through the layer onto the slab and lifted it off in several ways, and DFT relaxed only the highest point of the lowest one or two, with the height of its centre held and springs that keep its bonds from stretching far, which can raise it. A point whose layer then moved by over 0.8 Å is passed over, so the easiest way in may be lower. It lay 1.7 Å from the slab. That is no saddle, it includes any rearranging of the layer, and the factor has no entropy. In rev-vdW-DF2 it takes 1.4 eV/Å to hold it there, so it's on a steep slope, and the top lies elsewhere. The layer moved by up to 0.5 Å in that relaxation, so a point further in may lie higher.", "above_the_free_molecule_eV": {"rev-vdW-DF2": 0.72, "r²SCAN+rVV10": 0.63, "optB88-vdW": 0.74, "RPBE": 2.11, "range": "1.48 eV, 141% of their mean size (0.11 eV without RPBE)", "signs": "agree"}, "°C": [200, 300, 400], "log10_Boltzmann_factor": {"rev-vdW-DF2": [-7.6, -6.3, -5.4], "r²SCAN+rVV10": [-6.7, -5.6, -4.7], "optB88-vdW": [-7.9, -6.5, -5.6], "RPBE": [-22.4, -18.5, -15.8], "range": [15.7, 12.9, 11.1], "range_without_RPBE": [1.2, 0.9, 0.9]}}, "in_rev-vdW-DF2": {"bonded": "it lies clear of the slab", "bonded_on_the_clean_face": "N to 1 Si; Si to 2 Mo and 2 Si; H to 1 Mo (×2)", "bonds_to_the_slab_Å": "none, and the nearest contact is 4.72 Å", "own_bonds_Å": {"C1–N5": 1.46, "N5–C6": 1.46, "N5–Si10": 1.74, "Si10–H11": 1.49, "Si10–H12": 1.5, "Si10–H13": 1.49}, "bader_charge_e": 0.06, "bader_charges_e": {"C1": 0.34, "N5": -1.42, "C6": 0.34, "Si10": 2.76}, "work_function_eV": {"the_layer_alone": 5.41, "with_it": 5.13}, "wavenumbers_cm-1": "15 41 44 60 73 83 143 169 229 261 269 361 647 665 695 892 925 938 981 1051 1082 1125 1164 1256 1398 1420 1421 1431 1447 1466 2098 2159 2171 2866 2872 2921 2933 3003 3009", "to_the_nearest_spectators_Å": ["H9–Br(l) 3.00", "H3–Br(l) 3.09", "N5–Br(l) 3.13"], "structure_Å": "C1 0.00 0.00 5.00; H2 -1.00 -0.34 4.69; H3 0.74 -0.55 4.39; H4 0.15 -0.28 6.06; N5 0.14 1.43 4.78; C6 1.48 1.92 5.07; H7 1.78 1.74 6.12; H8 2.22 1.41 4.42; H9 1.55 3.00 4.87; Si10 -1.23 2.48 5.00; H11 -2.39 1.83 4.33; H12 -1.60 2.70 6.44; H13 -0.91 3.79 4.39; Br(l) 1.49 4.49 2.27; Br(l) -0.07 -2.17 1.89; Br(l) 0.40 1.19 1.67"}, "notes": ["SiH3N(CH3)2* is bound differently on the clean face (N to 1 Si; Si to 2 Mo and 2 Si; H to 1 Mo (×2)), so the two faces' values are of unlike states."], "run_times": ["a search for a fragment's layers with the learned potential PET-MAD (92 atoms): 2,892 s on 16 vCPUs (AMD EPYC).", "anneals by molecular dynamics, and relaxations with a learned potential, and not DFT (82 atoms): 86 s on one shared H100.", "relaxations with a learned potential, and not DFT, 2 runs (82 to 95 atoms): 2 to 4 s each on one shared H100.", "rev-vdW-DF2 relaxation of a slab in our DFT code, 9 runs (82 to 95 atoms): 75 to 848 s each on 16 vCPUs (AMD EPYC, Intel Xeon).", "rev-vdW-DF2 single point on a slab in our DFT code, with a search for lower electronic states, 7 runs (82 to 95 atoms): 21 to 520 s each on 16 vCPUs (AMD EPYC, Intel Xeon).", "a search for a fragment's poses with the learned potential PET-MAD (85 atoms): 787 s on 16 vCPUs (AMD EPYC).", "a search for a fragment's poses among spectators with the learned potential PET-MAD (95 atoms): 844 s on 16 vCPUs (AMD EPYC).", "r²SCAN+rVV10 single point on a slab in our DFT code, with a search for lower electronic states, 4 runs (82 to 95 atoms): 125 to 245 s each on 16 vCPUs (AMD EPYC, Intel Xeon).", "optB88-vdW single point on a slab in our DFT code, with a search for lower electronic states, 4 runs (82 to 95 atoms): 44 to 193 s each on 16 vCPUs (AMD EPYC, Intel Xeon).", "RPBE single point on a slab in our DFT code, with a search for lower electronic states, 4 runs (82 to 95 atoms): 39 to 86 s each on 16 vCPUs (AMD EPYC, Intel Xeon).", "rev-vdW-DF2 force constants of an adsorbate by finite differences in our DFT code, 3 runs (95 atoms): 634 to 1,028 s each on 16 vCPUs (Intel Xeon).", "rev-vdW-DF2 relaxation with a molecule's height held in our DFT code, with the learned potential PET-MAD choosing the steps, 2 runs (95 atoms): 81 to 116 s each on 16 vCPUs (AMD EPYC)."]}